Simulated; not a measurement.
{"formula": "Hg2MoO4", "space_group": "P2_1/c", "property": "Bader charges", "method": {"name": "r²SCAN+rVV10, with Bader's analysis of the density", "program": "our DFT code", "known_error": "In our tests on over 100 crystals, our DFT code's and VASP's mean charges of an element differed by 0.01 e in the median, and by about 0.3 e at most, in perchlorates, where our DFT code's match a calculation with all the electrons."}, "notes": ["Sites are numbered by element in the order of the structure's list, and are given only where an element's atoms differ by 0.05 e or more.", "A Bader charge is not an oxidation state: in a salt it's usually smaller, and in an alloy it also counts how the atoms share the space.", "Our own script averages the atoms' charges, and gives any maximum of the density on a bond between two like atoms of a non-metal or metalloid to those atoms.", "The values leave out spin–orbit coupling.", "The remaining notes are on the crystal's structure and ground state.", "The gap in r²SCAN+rVV10 is typically 20 to 30% too narrow, by our tests."], "values": {"mean_charges_e": {"Hg": 0.68, "Mo": 2.7, "O": -1.01}, "charges_of_unlike_sites_e": {"Hg1": 0.71, "Hg2": 0.65, "O1": -1.04, "O2": -0.98, "O3": -1.01, "O4": -1.03}, "mean_basin_volumes_Å3": {"Hg": 23.9, "Mo": 10.9, "O": 15.7}}, "structure": {"cell": {"a": 5.149, "b": 8.934, "c": 10.768, "beta": 101.25}, "sites": [["Hg", "4e", 0.0595, 0.2091, 0.4193], ["Hg", "4e", 0.157, 0.6201, 0.4404], ["Mo", "4e", 0.4712, 0.5472, 0.7825], ["O", "4e", 0.1971, 0.0804, 0.2753], ["O", "4e", 0.2841, 0.0105, 0.5848], ["O", "4e", 0.3547, 0.7299, 0.7938], ["O", "4e", 0.3963, 0.0435, 0.8597]], "relaxed_in": "r²SCAN+rVV10", "starting_structure": "a calculated one from the Materials Project"}, "ground_state": {"method": "r²SCAN+rVV10", "program": "our DFT code", "energy_above_hull_meV_per_atom": 20, "magnetic_order": "none"}, "notes_on_the_results": {"notes": ["The remaining notes are on the crystal's structure and ground state.", "The crystal lies 20 meV per atom above another structure of this formula, one from the Materials Project in space group C2/c."]}, "run_times": {"this_property": ["Our DFT code, r²SCAN+rVV10 single point with Bader charges (28 atoms, 84 k-points): 29 s on 16 vCPUs (AMD EPYC)."]}}